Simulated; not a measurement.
{"formula": "CsNa2Bi", "space_group": "Pmmn", "property": "band gap", "method": {"name": "HSE06, without phonons or spin–orbit coupling, but for the values that name the coupling", "program": "dft", "known_error": "In our tests on 56 compounds of Tl, Pb or Bi, HSE06 without spin–orbit coupling missed the measured gap by 0.5 eV on average, and was usually too wide."}, "notes": ["The change that spin–orbit coupling makes to the gap is from HSE06 made self-consistent with it.", "The gap with the coupling is the one to compare with measurement.", "In our tests on 16 gaps under 4 eV, HSE06 with the coupling was 0.2 eV narrower than measured on average, and it can be 1 eV narrower in an ionic crystal.", "Coordinates of k are in the reciprocal axes of the conventional cell.", "The remaining notes are on the crystal's structure and ground state.", "The ground state's two gaps alone don't show whether spin–orbit coupling has inverted the bands."], "caution": "Some of these results are doubtful; see the notes after them.", "values": {"band_gap_eV": 0.48, "gap_type": "indirect, but nearly direct", "valence_top_at": "zone-boundary point k = (0, 0, 0.5)", "conduction_bottom_at": "Γ", "least_direct_gap_eV": 0.49, "least_direct_gap_at": "Γ", "band_gap_with_spin_orbit_eV": 0.08, "gap_type_with_spin_orbit": "direct, or nearly so", "least_direct_gap_with_spin_orbit_eV": 0.08}, "structure": {"origin_choice": 2, "cell": {"a": 5.469, "b": 7.731, "c": 7.537}, "sites": [["Cs", "2a", 0.25, 0.25, 0.0962], ["Na", "4e", 0.25, 0.0384, 0.61], ["Bi", "2b", 0.25, 0.75, 0.3033]], "relaxed_in": "r²SCAN+rVV10", "starting_structure": "a calculated one from the Alexandria database"}, "ground_state": {"method": "r²SCAN+rVV10", "program": "dft", "energy_above_hull_meV_per_atom": 3, "band_gap_eV": 0.42, "band_gap_with_spin_orbit_eV": 0.1, "magnetic_order": "none"}, "notes_on_the_results": {"notes": ["In so narrow a gap the coupling may have inverted the bands, which this calculation doesn't check."]}, "run_times": {"this_property": ["HSE06 single point with band energies, 3 runs (8 atoms, bands at 6 k-points): from 14 s (3×3×3 k-mesh) to 26 s (36 k-points) on 16 vCPUs (Intel Xeon), summing to 66 s.", "HSE06+SOC single point with band energies, 4 runs (8 atoms, 36 k-points): from 1.9 min (bands at 1 k-point) to 3.8 min (bands at 7 k-points) on 16 vCPUs (Intel Xeon), summing to 11 min.", "Together these used 3.2 vCPU-hours."]}}